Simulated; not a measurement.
{"what": "The passage of one Cl atom through monolayer h-BN with a single N vacancy.", "series": ["Non-metal atoms through monolayer h-BN with a single N vacancy (the atom changes)", "Cl atoms through openings in monolayer h-BN (the opening changes)"], "method": "Plane-wave PAW DFT in VASP 6.6.1, with Gaussian smearing of 0.01 eV, and a correction of the energy for the cell's dipole. Structures, and every value that names no other method, are from r²SCAN+rVV10 on Γ alone, at its own lattice constant. Structures, paths and vibrations are on quicker settings (450 eV, coarser grids and softer datasets), and the values under energies are single points at 500 eV. At each minimum and top the next lower total moment was tried too. So was the next higher, if the free guest and the empty sheet have that much, if moments were opposed, or if the gap for turning a spin was under 1.2 eV. Where a low-lying state had two or more unpaired electrons on separate atoms, one start with those opposed was tried as well. The values of HSE06+D3(BJ), rev-vdW-DF2, RPBE+D3(0) are single points at those structures, from r²SCAN+rVV10's lowest spin state and any of another total within 0.4 eV, and not their own minima or saddles. D3 is added by the library dftd3, with no three-body term. The periodic cell is neutral, with one guest, and the sheet free-standing, with no substrate or field. Spin is collinear, with no spin–orbit coupling. Energies are static, with no zero-point or thermal terms, except where they say so.", "search": "The learned potential PET-MAD-S 1.6 proposed the structures: it dropped the atom on up to ten spots of each face (or of one, where they're alike) and put it at 16 random places in the sheet, all within 2.3 Å of the defect's middle, and relaxed 4 ways through, of which 1 had its minima relaxed in DFT. The minima and tops given here were then relaxed in r²SCAN+rVV10, with every atom free and the cell fixed, by our own optimiser. A hop's images were roughly relaxed across it, each with a spring to its proposed place, and its saddle was then converged with no spring. A saddle's order was tested only in the guest's own vibrations. The atom was also dropped into the widest channel in r²SCAN+rVV10 itself, and straight over the potential's best landing if that lay within the sheet and no other drop had reached it. The path is the lowest over all those hops, which may be joined through copies by symmetry. Hops that looked far lower than the highest weren't climbed. No path was tried on which the atom stays behind in place of one of the sheet's, or carries one away, so a lower route may exist.", "lab_check": "This kind missed its only measured barrier: r²SCAN+rVV10 gives 4.2 eV for H through flat graphene, four times the 1.0 eV that one lab infers for it (Sun et al., arXiv:1912.09220), perhaps of another process. H's binding to graphene is within 3% of a value inferred from its lifetime on graphite, and Si's bond in graphene's vacancy within 4% of its imaged length. Six of seven observed sites or moments are right. The exception is H on h-BN, which is seen on B in a thin film, and here rests unbonded. Nothing is checked for the chalcogenides, or for a barrier at a defect.", "known_errors": "The search can miss a lower path or minimum. Two random cases that were searched again, harder and from another seed, gave the same within 1 meV, which is too few to say how often. The cell's size is still untested for atoms. The other functionals are at the main one's lattice constant, so part of their spread is strain. In graphene and h-BN, RPBE gains about 0.8 eV for each Å by which the sheet's bonds lengthen in all, which can be most of a low barrier, and rev-vdW-DF2 a third of that. ", "definitions": "A minimum counts if the guest has pulled none of the sheet's atoms from its place and lies within 3.1 Å of the defect's axis, or else only where no other was found. A landing is the lowest such one that an atom dropped from that side relaxed into, which can lie within the sheet, or any lower one on the paths at over 0.5 Å from the middle on that side, if the way from there has the same top. A barrier is the path's top over that landing, so it leaves out the energy to get away again afterwards. The binding energy is the free atom's and the empty sheet's, less that of the deepest minimum that counts, which needn't lie on the path. A height is over the sheet's middle plane, as that lies about the atom. ", "empty_sheet": {"cell": "B36N35", "lattice_constant_A": 2.498, "faces_are_alike": false, "widest_straight_channel_radius_to_the_nuclei_A": 1.39, "buckling_A": 0.51, "cell_moment_muB": {"r²SCAN+rVV10": 1.0, "HSE06+D3(BJ)": 1.0, "rev-vdW-DF2": 1.0, "RPBE+D3(0)": 1.0}, "gap_between_the_cells_levels_at_Γ_eV": {"r²SCAN+rVV10": 1.53, "HSE06+D3(BJ)": 1.85}, "about": "It was relaxed from the lowest form that an earlier search, in our DFT code, had found from starts near the plain cut. One whose atoms have hopped to other sites could be lower.", "largest_move_as_the_opening_relaxed_A": 0.36}, "free_atom_moment_muB": {"r²SCAN+rVV10": 1.0, "HSE06+D3(BJ)": 1.0, "rev-vdW-DF2": 1.0, "RPBE+D3(0)": 1.0}, "outcome": "In r²SCAN+rVV10 the top lies 0.6 eV over the free atom, so a landed atom leaves the sheet more easily than it passes, unless leaving has as high a barrier, which wasn't calculated. In r²SCAN+rVV10 the cell's moment is 0 μB at the upper landing and 2 at the top, so the barrier assumes that the spin changes freely on the way.", "energies": {"barrier_from_above_eV": {"r²SCAN+rVV10": 5.22, "HSE06+D3(BJ)": 5.31, "rev-vdW-DF2": 5.4, "RPBE+D3(0)": 5.62}, "barrier_from_below_eV": {"r²SCAN+rVV10": 5.22, "HSE06+D3(BJ)": 5.31, "rev-vdW-DF2": 5.4, "RPBE+D3(0)": 5.62}, "binding_energy_eV": {"r²SCAN+rVV10": 4.61, "HSE06+D3(BJ)": 4.7, "rev-vdW-DF2": 4.62, "RPBE+D3(0)": 4.44}, "top_over_the_free_atom_eV": {"r²SCAN+rVV10": 0.61, "HSE06+D3(BJ)": 0.61, "rev-vdW-DF2": 0.77, "RPBE+D3(0)": 1.18}, "deepest_minimum_over_half_a_molecule_of_Cl₂_eV": {"r²SCAN+rVV10": -3.32, "HSE06+D3(BJ)": -3.38, "rev-vdW-DF2": -3.21, "RPBE+D3(0)": -3.14}, "top_over_half_a_molecule_of_Cl₂_eV": {"r²SCAN+rVV10": 1.9, "HSE06+D3(BJ)": 1.93, "rev-vdW-DF2": 2.19, "RPBE+D3(0)": 2.48}, "deepest_minimum_over_an_adatom_on_the_perfect_sheet_eV": {"r²SCAN+rVV10": -3.98, "HSE06+D3(BJ)": -4.2, "rev-vdW-DF2": -3.88, "RPBE+D3(0)": -3.82}, "top_over_an_adatom_on_the_perfect_sheet_eV": {"r²SCAN+rVV10": 1.24, "HSE06+D3(BJ)": 1.11, "rev-vdW-DF2": 1.51, "RPBE+D3(0)": 1.8}}, "agreement": {"barrier_from_above": "The 4 functionals span 0.40 eV (8% of r²SCAN+rVV10's value), and agree on the sign.", "binding_energy": "The 4 functionals span 0.26 eV (6% of r²SCAN+rVV10's value), and agree on the sign.", "top_over_the_free_atom": "The 4 functionals span 0.57 eV (93% of r²SCAN+rVV10's value), and agree on the sign."}, "with_tighter_settings": {"about": "r²SCAN+rVV10's energies over the free guest and the empty sheet, in eV, repeated at 600 eV with a finer grid and most metals' harder datasets.", "landing_from_above": {"usual": -4.614, "tighter": -4.616}, "landing_from_below": {"usual": -4.614, "tighter": -4.616}, "top_of_the_path": {"usual": 0.606, "tighter": 0.6}}, "the_guest's_vibrations_per_cm": {"about": "Harmonic, and negative where imaginary. The sheet is held still, so the top's lowest, which is taken as the one along the path, can be real. Those under about 100, or 200 for H, are within the noise.", "at_the_landing_from_above": [119, 155, 361], "at_the_top": [-145, 428, 500]}, "what_zero_point_energy_would_add_to_the_barrier_eV": 0.02, "rates": {"about": "Passages a second of an atom at the upper landing, by harmonic transition-state theory with no tunnelling: the prefactor times exp(−barrier/kT). The prefactor has only the guest's own vibrations and zero-point energy, with the sheet held still and soft or imaginary modes taken as at least 50 cm⁻¹, so it's rough, by a factor of ten or more. It leaves out getting away on the far side, and the atom's leaving, pairing or etching the sheet by easier ways.", "at_25_C": {"log10_of_the_prefactor_per_s": 11.9, "log10_of_the_rate_per_s": {"r²SCAN+rVV10": -76.4, "HSE06+D3(BJ)": -77.9, "rev-vdW-DF2": -79.4, "RPBE+D3(0)": -83.1}, "spread_in_decades": 6.8}, "at_400_C": {"log10_of_the_prefactor_per_s": 11.9, "log10_of_the_rate_per_s": {"r²SCAN+rVV10": -27.1, "HSE06+D3(BJ)": -27.8, "rev-vdW-DF2": -28.5, "RPBE+D3(0)": -30.1}, "spread_in_decades": 3.0}}, "landing_from_above": {"height_A": 2.2, "nearest_neighbours_A": {"B": [1.81]}, "moment_in_the_guest's_paw_sphere_muB": 0.0, "guest_bader_charge_e": -0.74, "largest_move_of_a_sheet_atom_A": 0.88, "cell_moment_muB": 0, "gap_between_the_cells_levels_at_Γ_eV": {"r²SCAN+rVV10": 4.28, "HSE06+D3(BJ)": 5.02}}, "landing_from_below": {"height_A": -2.2, "nearest_neighbours_A": {"B": [1.81]}, "moment_in_the_guest's_paw_sphere_muB": 0.0, "guest_bader_charge_e": -0.74, "largest_move_of_a_sheet_atom_A": 1.11, "cell_moment_muB": 0, "gap_between_the_cells_levels_at_Γ_eV": {"r²SCAN+rVV10": 4.28, "HSE06+D3(BJ)": 5.02}}, "top_of_the_path": {"height_A": -0.21, "nearest_neighbours_A": {"B": [1.75, 1.89, 1.89]}, "moment_in_the_guest's_paw_sphere_muB": 0.04, "guest_bader_charge_e": -0.85, "largest_move_of_a_sheet_atom_A": 1.39, "cell_moment_muB": {"r²SCAN+rVV10": 2.0, "HSE06+D3(BJ)": 2.0, "rev-vdW-DF2": 0.0, "RPBE+D3(0)": 0.0}, "largest_opposed_moments_in_the_atoms'_spheres_muB": {"rev-vdW-DF2": [0.32, -0.32], "RPBE+D3(0)": [0.33, -0.33]}, "gap_between_the_cells_levels_at_Γ_eV": {"r²SCAN+rVV10": 1.87, "HSE06+D3(BJ)": 2.43}, "energy_of_deforming_the_sheet_alone_eV": 3.74}, "path": {"about": "From above to below, in r²SCAN+rVV10 on the quicker settings. Energies count from the landing from above, and the images' include the smearing's entropy. Images are only roughly relaxed, on springs, and can lie a few per cent over a saddle. Of two humps in a hop that mirror each other only one was climbed.", "steps": [{"minimum_eV": 0.0, "height_A": 2.2, "nearest_neighbours_A": {"B": [1.81]}}, {"hop": "climbed", "top_eV": 5.24, "images_height_A": [2.2, 1.99, 1.55, 1.2, 0.78, 0.32, -0.21, -0.65, -1.18, -1.53, -1.97, -2.2], "images_eV": [0.0, 0.17, 1.11, 2.55, 3.95, 4.92, 5.24, 4.68, 2.75, 1.19, 0.19, 0.0], "images_cell_moment_muB": [0.0, 0.0, 0.0, 0.0, 0.0, 2.0, 2.0, 0.0, 0.0, 0.0, 0.0, 0.0]}, {"minimum_eV": 0.0, "height_A": -2.2, "nearest_neighbours_A": {"B": [1.81]}}], "crosses_this_far_from_the_axis_A": 0.0}, "structures": {"about": "Cartesian positions in Å, from r²SCAN+rVV10, of the guest and then of 24 of the sheet's atoms about its way.", "cell": [[14.99, 0.0, 0.0], [-7.495, 12.982, 0.0], [0.0, 0.0, 14.0]], "empty": ["B -1.09 0.70 0.12", "B -2.47 2.87 -0.01", "N -1.21 2.14 -0.03", "B 1.24 -3.60 -0.14", "B 0.00 -1.43 -0.36", "N 1.23 -2.14 -0.18", "B 1.09 0.70 0.12", "N 2.39 0.00 0.15", "B 0.00 2.91 -0.06", "N 1.21 2.14 -0.03", "N 0.00 4.34 -0.09", "B 2.47 -1.44 0.01", "N 3.73 -2.15 0.04", "B 3.68 0.71 0.13", "B 2.47 2.87 -0.01", "N 3.72 2.15 0.08", "N -3.73 -2.15 0.04", "B -3.68 0.71 0.13", "N -2.39 0.00 0.15", "N -3.72 2.15 0.08", "B -1.24 -3.60 -0.14", "N 0.00 -4.33 -0.16", "B -2.47 -1.44 0.01", "N -1.23 -2.14 -0.18"], "landing_from_above": ["Cl 0.61 0.35 2.46", "B -1.18 0.53 -0.06", "B -2.44 2.81 -0.03", "N -1.17 2.03 0.02", "B 1.21 -3.52 -0.03", "B -0.13 -1.29 -0.06", "N 1.17 -2.03 0.02", "B 1.44 0.83 0.92", "N 2.53 0.03 0.44", "B 0.03 2.83 0.19", "N 1.29 2.18 0.44", "N 0.01 4.28 0.07", "B 2.47 -1.39 0.19", "N 3.71 -2.14 0.07", "B 3.77 0.74 0.22", "B 2.52 2.90 0.22", "N 3.77 2.18 0.20", "N -3.78 -2.18 -0.13", "B -3.74 0.70 -0.10", "N -2.50 -0.04 -0.12", "N -3.72 2.14 -0.08", "B -1.26 -3.59 -0.10", "N -0.01 -4.29 -0.08", "B -2.55 -1.47 -0.13", "N -1.28 -2.15 -0.11"], "landing_from_below": ["Cl -0.61 0.36 -2.46", "B -1.44 0.83 -0.92", "B -2.52 2.90 -0.22", "N -1.29 2.18 -0.44", "B 1.26 -3.59 0.10", "B 0.12 -1.29 0.06", "N 1.28 -2.15 0.12", "B 1.18 0.53 0.06", "N 2.50 -0.04 0.12", "B -0.03 2.83 -0.19", "N 1.17 2.03 -0.02", "N -0.01 4.28 -0.07", "B 2.55 -1.47 0.13", "N 3.78 -2.18 0.14", "B 3.74 0.70 0.10", "B 2.44 2.81 0.03", "N 3.72 2.14 0.08", "N -3.71 -2.14 -0.07", "B -3.77 0.74 -0.22", "N -2.53 0.03 -0.44", "N -3.77 2.18 -0.20", "B -1.21 -3.52 0.03", "N 0.01 -4.29 0.08", "B -2.47 -1.39 -0.19", "N -1.17 -2.03 -0.02"], "top_of_the_path": ["Cl -0.02 -0.01 -0.74", "B -1.59 0.95 -1.14", "B -2.52 2.93 -0.16", "N -1.30 2.26 -0.51", "B 1.27 -3.65 -0.16", "B 0.03 -1.85 -1.14", "N 1.31 -2.25 -0.51", "B 1.47 0.85 -0.42", "N 2.57 0.00 -0.30", "B -0.04 2.92 -0.28", "N 1.28 2.23 -0.30", "N 0.00 4.33 0.01", "B 2.51 -1.49 -0.28", "N 3.75 -2.17 0.01", "B 3.80 0.73 -0.04", "B 2.53 2.93 -0.04", "N 3.76 2.17 0.04", "N -3.75 -2.16 -0.15", "B -3.79 0.72 -0.24", "N -2.60 0.01 -0.63", "N -3.76 2.17 -0.13", "B -1.27 -3.64 -0.24", "N 0.00 -4.35 -0.12", "B -2.52 -1.45 -0.50", "N -1.30 -2.26 -0.63"]}, "run_times": ["r²SCAN+rVV10 relaxations of the perfect sheet's unit in VASP, at eight lattice constants (2 atoms): 412 s on 8 vCPUs (AMD EPYC).", "r²SCAN+rVV10 relaxation in VASP, with any trials of other spin states, 6 runs (71 to 72 atoms): 1,248 to 7,928 s each on 16 vCPUs (AMD EPYC).", "a search for resting places and paths, by the learned potential PET-MAD-S 1.6 (72 atoms): 260 s on 8 vCPUs (Intel Xeon).", "r²SCAN+rVV10 relaxation of one image across its path, in VASP, 11 runs (72 atoms): 476 to 5,953 s each on 16 vCPUs (AMD EPYC, Intel Xeon).", "r²SCAN+rVV10 search for the lowest crossing of two spin states, in VASP (72 atoms): 9,855 s on 16 vCPUs (AMD EPYC).", "r²SCAN+rVV10 search for a saddle in VASP, with the guest's vibrations and any trials of other spin states there (72 atoms): 6,114 s on 16 vCPUs (Intel Xeon).", "single points in VASP, with any trials of other spin states, by r²SCAN+rVV10, rev-vdW-DF2, RPBE+D3(0), 4 runs (71 to 72 atoms): 803 to 2,418 s each on 16 vCPUs (AMD EPYC, Intel Xeon).", "single points in VASP, with any trials of other spin states, by r²SCAN+rVV10, HSE06+D3(BJ), 4 runs (71 to 72 atoms): 475 to 1,808 s each on 32 vCPUs (AMD EPYC).", "single points in VASP, with any trials of other spin states, by r²SCAN+rVV10, 6 runs (1 to 72 atoms): 116 to 2,358 s each on 32 vCPUs (AMD EPYC).", "single points in VASP, with any trials of other spin states, by r²SCAN+rVV10 (71 atoms): 537 s on 16 vCPUs (AMD EPYC).", "the guest's vibrations by finite differences, in r²SCAN+rVV10, in VASP (72 atoms): 385 s on 16 vCPUs (AMD EPYC).", "single points in VASP, with any trials of other spin states, by r²SCAN+rVV10, rev-vdW-DF2, RPBE+D3(0), 2 runs (1 to 2 atoms): 132 to 431 s each on 8 vCPUs (AMD EPYC).", "single points in VASP, with any trials of other spin states, by r²SCAN+rVV10, HSE06+D3(BJ), 2 runs (1 to 2 atoms): 121 to 284 s each on 8 vCPUs (AMD EPYC).", "single points in VASP, with any trials of other spin states, by r²SCAN+rVV10 (1 atoms): 139 s on 8 vCPUs (AMD EPYC).", "r²SCAN+rVV10 relaxation in VASP, with any trials of other spin states (2 atoms): 203 s on 8 vCPUs (Intel Xeon)."]}